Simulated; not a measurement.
{"formula": "BaSi2", "space_group": "Pnma", "property": "band gap", "method": {"name": "HSE06, without phonons or spin–orbit coupling, but for the values that name the coupling", "program": "dft", "known_error": "In our tests on 150 semiconductors to which it gave 1 to 4 eV, HSE06 missed the measured gap by 0.3 eV on average, and was up to about 1 eV too narrow in ionic ones."}, "notes": ["HSE06's band edges were sought on its k-mesh, at points where the ground state's bands lie at or near their edges, and where its own levels pointed to a narrower gap. So a place that symmetry doesn't fix is usually taken from those bands, and is only rough.", "Coordinates of k are in the reciprocal axes of the conventional cell."], "values": {"band_gap_eV": 1.28, "gap_type": "indirect", "valence_top_at": "near k = (0, 0.31, 0)", "conduction_bottom_at": "zone-boundary point k = (0, 0.5, 0.5)", "least_direct_gap_eV": 1.41, "least_direct_gap_at": "near k = (0, 0.4, 0)", "band_gap_with_spin_orbit_eV": 1.28}, "measured": ["Measured: band gap 1.3 eV (orthorhombic, BaSi2 type, 300 K, indirect; one of two listed values).", "Measured: band gap 1.3 eV (orthorhombic BaSi2 type, 300 K, indirect).", "Measured on BaSi2 (Pnma): smallest direct gap 1.39 eV (film, 500 nm, 295 K, direct absorption edge from photocurrent spectrum)."], "structure": {"cell": {"a": 9.019, "b": 6.762, "c": 11.605}, "sites": [["Ba", "4c", 0.0142, 0.25, 0.1923], ["Ba", "4c", 0.3418, 0.25, 0.9047], ["Si", "4c", 0.1981, 0.25, 0.4667], ["Si", "4c", 0.4142, 0.25, 0.5897], ["Si", "8d", 0.1948, 0.0733, 0.6445]], "relaxed_in": "r²SCAN", "starting_structure": "a calculated one from the Materials Project"}, "ground_state": {"method": "r²SCAN", "program": "dft", "energy_above_hull_meV_per_atom": 0, "band_gap_eV": 1.03, "magnetic_order": "none"}, "notes_on_the_results": {"notes": ["Spin–orbit coupling doesn't change the gap in r²SCAN on this structure, and so is taken not to change HSE06's."]}, "run_times": {"this_property": ["HSE06 single point with band energies (24 atoms, 18 k-points, bands at 2 k-points): 24 s on 32 vCPUs (AMD EPYC).", "r²SCAN+SOC single point with band energies (24 atoms, 18 k-points, with a search for the band edges over many further k-points): 33 s on 16 vCPUs (AMD EPYC).", "Together these used 22 vCPU-minutes.", "Of these, the runs added for a study of the band edges with spin–orbit coupling (methods run: r²SCAN+SOC) used 8.8 vCPU-minutes.", "A calculation may also rest on runs that weren't added for it."]}}